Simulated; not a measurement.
{"material": "Hf0.5Zr0.5O2 with La on 6.25% of the cation sites and H on 3.12% of the anion sites, stress-free", "series": ["Hf0.5Zr0.5O2 with 2 La on cation sites and 2 X on anion sites, in a cell of 32 formula units, stress-free: the element X changes", "Hf0.5Zr0.5O2 with 2 X on cation sites and 2 H on anion sites, in a cell of 32 formula units, stress-free: the element X changes", "Hf0.5Zr0.5O2 with n La on cation sites and n H on anion sites, in a cell of 32 formula units, stress-free: the number n changes", "Fluorite oxides with 2 La on cation sites and 2 H on anion sites, in a cell of 32 formula units, stress-free: the host changes"], "method": "Plane-wave PAW DFT in our DFT code, with static nuclei, in a neutral periodic cell of 32 formula units, Hf15Zr15La2O62H2. Structures were searched with the learned potential PET-MAD, which also proposed the steps, and relaxed on r²SCAN+rVV10's forces at the k-point (¼, ¼, ¼). Values in r²SCAN, PBEsol and LDA are each relaxed again in that functional, on its own lattice, and HSE06's are single points on the r²SCAN+rVV10 structures. Energies, gaps and charges are taken on four k-points that include Γ, after a search for lower electronic states, which also tries spin in the main method, and in the others if the gap is narrow. A gap is between the last filled and the first empty level there, a defect's included. The smooth cutoff is centred at 570 eV, or 510 eV in HSE06. The cell's edges are free and its angles held, but for the monoclinic phase's own. The polar phase's long axis is a, its polar and spacer layers alternate along b, and its polar axis is c. Space groups are those of the pure oxides. Each phase was tested for a plateau by relaxing its atoms further, towards 0.001 eV/Å, and then its cell if they moved, and any fall of over 0.5 meV per formula unit was kept. The cations are in one fixed quasi-random arrangement. Coordinations are Hoppe's effective ones, with their weighted bond lengths. PET-MAD tried each compensating vacancy or guest anion on each site in turn, separately in each stress-free phase. The search for the tetragonal phase leans against forms in which Hf and Zr lose their eighth bond, and of two searches for a sevenfold phase, one that keeps it whole is preferred to one that half collapses. Two cells' levels are lined up by the mean electrostatic potential at their O atoms. There is no vibrational, surface or interface energy.", "known_errors": ["The checks against measurements give mean differences, for r²SCAN+rVV10 unless another method is named. Our marks were set beforehand. A value's is in brackets, and changes between compositions or stresses have to be within 50% of their size, with 80% going the right way.", "The polar phase's lattice constants, against measured ones of HfO2 with Ce, Y or Zr and of ZrO2: 0.6% off on 16 values (mark 1%). This met our marks.", "The HSE06 gap, against a film of Hf0.5Zr0.5O2: 6% too high on 1 value (mark 10%). This met our marks.", "The tetragonal phase's energy over the monoclinic's at 0 K, against the heats of that change in hot HfO2 and ZrO2: 28% too high on 2 values (mark 30%); the change is 98% off. This missed our marks.", "Whether the dopants with which one lab found a high remanent polarisation (Y, La, Sr, Ba, Nd, Sm and Er) favour polar over monoclinic HfO2, at 6.25%, more than those with a low one (Al, Ga, In, Mg, Co and Ni): 42 of 42 pairs go the right way. This met our marks. The order within either group wasn't tested.", "Which way HfO2's phases move with more Y, Sr, Ba, Mg or Ce, against experiment: 5 of 6 go the right way. This met our marks. The wrong one is Mg's.", "Other dopants weren't checked, nor the effects of vacancies or strain.", "VASP's r²SCAN+rVV10 differs by 6% on 23 energies (of 36 meV per formula unit on average).", "In undoped crystals, on 33 energies (of 47 meV per formula unit on average), the differences from the RPA are 6% for r²SCAN+rVV10, 33% for r²SCAN, 13% for PBEsol, 35% for LDA and 50% for HSE06.", "A doped cell's stress-free phases are searched twice, the second time harder. So a lower form may remain.", "Another quasi-random arrangement of the dopants changed 84 energies between phases by 24% on average, and 28 meV per formula unit at most."], "doubts": ["Some of these results are doubtful; see the notes after them."], "energy_over_the_polar_phase_meV_per_formula_unit": {"monoclinic (P2₁/c)": {"r²SCAN+rVV10": -11.4, "r²SCAN": -27.1, "PBEsol": -27.7, "LDA": -14.9, "HSE06": -36.7, "methods_agree_on_the_sign": "yes"}, "antipolar orthorhombic (Pbca)": {"r²SCAN+rVV10": -9.7, "r²SCAN": -6.0, "PBEsol": -7.2, "LDA": -9.1, "HSE06": -3.9, "methods_agree_on_the_sign": "yes"}, "tetragonal (P4₂/nmc)": {"r²SCAN+rVV10": 45.8, "r²SCAN": 46.6, "PBEsol": 40.4, "LDA": 29.8, "HSE06": 45.2, "methods_agree_on_the_sign": "yes"}, "non-polar orthorhombic (Pbcn)": {"r²SCAN+rVV10": 88.9, "r²SCAN": 51.8, "HSE06": 32.4, "methods_agree_on_the_sign": "yes among these, but there is no value in PBEsol and LDA"}}, "lowest_of_these": {"r²SCAN+rVV10": "monoclinic or antipolar (within 2 meV)", "r²SCAN": "monoclinic", "PBEsol": "monoclinic", "LDA": "monoclinic", "HSE06": "monoclinic"}, "r²SCAN+rVV10_over_the_polar_phase_in_two_other_quasi_random_arrangements_searched_once_meV_per_formula_unit": [{"monoclinic": -20.7, "antipolar": -11.8, "tetragonal": 44.5, "Pbcn": 76.8}, {"monoclinic": -15.1, "antipolar": -9.6, "tetragonal": 41.4, "Pbcn": 79.0}], "changes": {"from": "Hf0.5Zr0.5O2, stress-free", "the monoclinic (P2₁/c) phase's energy over the polar phase's, in meV per formula unit": {"r²SCAN+rVV10": 27.5, "r²SCAN": 28.6, "PBEsol": 28.7, "LDA": 29.3, "HSE06": 28.9, "methods_agree_on_the_sign": "yes"}, "the antipolar orthorhombic (Pbca) phase's energy over the polar phase's, in meV per formula unit": {"r²SCAN+rVV10": 7.1, "r²SCAN": 7.0, "PBEsol": 6.8, "LDA": 6.8, "HSE06": 6.6, "methods_agree_on_the_sign": "yes"}, "the tetragonal (P4₂/nmc) phase's energy over the polar phase's, in meV per formula unit": {"r²SCAN+rVV10": -8.1, "r²SCAN": -9.8, "PBEsol": -10.1, "LDA": -9.4, "HSE06": -9.0, "methods_agree_on_the_sign": "yes"}, "the non-polar orthorhombic (Pbcn) phase's energy over the polar phase's, in meV per formula unit": {"r²SCAN+rVV10": 0.6, "r²SCAN": 5.3, "HSE06": 12.9, "methods_agree_on_the_sign": "too close to tell among these, but there is no value in PBEsol and LDA"}, "the polar phase's gap, in eV": {"r²SCAN+rVV10": -0.12, "r²SCAN": -0.1, "PBEsol": -0.11, "LDA": -0.15, "HSE06": -0.18, "methods_agree_on_the_sign": "yes"}, "the polar phase's last filled and first empty levels, in eV": {"HSE06": [0.05, -0.13]}}, "phases": {"polar orthorhombic (Pca2₁)": {"search": "PET-MAD relaxed 171 starts, of which 171 kept this phase, and r²SCAN+rVV10 refined 13.", "r²SCAN+rVV10": {"a_b_c_A": [5.275, 5.07, 5.099], "volume_per_cation_site_A3": 34.1, "by_element": {"La": {"coordination": 7.0, "bond_A": 2.371, "bader_charge_e": 2.12}, "Hf": {"coordination": 6.8, "bond_A": 2.132, "bader_charge_e": 2.72}, "Zr": {"coordination": 6.7, "bond_A": 2.143, "bader_charge_e": 2.68}, "O": {"coordination": 3.3, "bond_A": 2.143, "bader_charge_e": -1.35}, "H": {"coordination": 2.9, "bond_A": 2.1, "bader_charge_e": -0.63}}, "mean_anion_shifts_from_fluorite_A": {"tetragonal_along_a": 0.352, "polar_along_c": 0.281, "antipolar_along_c": 0.281}, "rms_shift_from_the_pure_phase_A": 0.12}, "r²SCAN": {"a_b_c_A": [5.292, 5.081, 5.115]}, "PBEsol": {"a_b_c_A": [5.265, 5.064, 5.092]}, "LDA": {"a_b_c_A": [5.219, 5.027, 5.05]}, "gap_eV": {"r²SCAN+rVV10": 4.46, "r²SCAN": 4.48, "PBEsol": 3.92, "LDA": 3.9, "HSE06": 5.54}, "lowest_sites_found": [{"what": "H", "bonded_sites": ["Hf", "La", "Zr"], "nearest_dopant_A": 2.0}, {"what": "H", "bonded_sites": ["Hf", "La", "Zr"], "nearest_dopant_A": 2.0}]}, "monoclinic (P2₁/c)": {"search": "PET-MAD relaxed 171 starts, of which 171 kept this phase, and r²SCAN+rVV10 refined 18.", "r²SCAN+rVV10": {"a_b_c_A": [5.286, 5.137, 5.238], "angles_deg": [90.0, 90.0, 98.5], "volume_per_cation_site_A3": 35.16, "by_element": {"La": {"coordination": 6.6, "bond_A": 2.335, "bader_charge_e": 2.12}, "Hf": {"coordination": 6.7, "bond_A": 2.126, "bader_charge_e": 2.71}, "Zr": {"coordination": 6.7, "bond_A": 2.141, "bader_charge_e": 2.67}, "O": {"coordination": 3.4, "bond_A": 2.142, "bader_charge_e": -1.35}, "H": {"coordination": 2.8, "bond_A": 2.071, "bader_charge_e": -0.62}}}, "r²SCAN": {"a_b_c_A": [5.327, 5.163, 5.234], "angles_deg": [90.0, 90.0, 98.8]}, "PBEsol": {"a_b_c_A": [5.296, 5.141, 5.223], "angles_deg": [90.0, 90.0, 99.0]}, "LDA": {"a_b_c_A": [5.237, 5.096, 5.19], "angles_deg": [90.0, 90.0, 98.8]}, "gap_eV": {"r²SCAN+rVV10": 4.34, "r²SCAN": 4.34, "PBEsol": 3.79, "LDA": 3.78, "HSE06": 5.44}, "last_filled_and_first_empty_levels'_shifts_from_the_polar_phase_eV": {"HSE06": [-0.04, -0.15]}, "lowest_sites_found": [{"what": "H", "bonded_sites": ["Hf", "La", "Zr"], "nearest_dopant_A": 2.1}, {"what": "H", "bonded_sites": ["Hf", "La", "Zr"], "nearest_dopant_A": 2.1}]}, "antipolar orthorhombic (Pbca)": {"search": "PET-MAD relaxed 171 starts, of which 171 kept this phase, and r²SCAN+rVV10 refined 16.", "r²SCAN+rVV10": {"a_b_c_A": [5.263, 5.044, 5.102], "volume_per_cation_site_A3": 33.86, "by_element": {"La": {"coordination": 6.9, "bond_A": 2.366, "bader_charge_e": 2.12}, "Hf": {"coordination": 6.9, "bond_A": 2.133, "bader_charge_e": 2.72}, "Zr": {"coordination": 6.8, "bond_A": 2.149, "bader_charge_e": 2.68}, "O": {"coordination": 3.4, "bond_A": 2.146, "bader_charge_e": -1.35}, "H": {"coordination": 2.9, "bond_A": 2.105, "bader_charge_e": -0.63}}}, "r²SCAN": {"a_b_c_A": [5.273, 5.059, 5.117]}, "PBEsol": {"a_b_c_A": [5.254, 5.039, 5.094]}, "LDA": {"a_b_c_A": [5.214, 5.0, 5.051]}, "gap_eV": {"r²SCAN+rVV10": 4.33, "r²SCAN": 4.33, "PBEsol": 3.79, "LDA": 3.77, "HSE06": 5.41}, "last_filled_and_first_empty_levels'_shifts_from_the_polar_phase_eV": {"HSE06": [-0.03, -0.17]}, "lowest_sites_found": [{"what": "H", "bonded_sites": ["Hf", "La", "Zr"], "nearest_dopant_A": 2.0}, {"what": "H", "bonded_sites": ["Hf", "Hf", "La"], "nearest_dopant_A": 2.0}]}, "tetragonal (P4₂/nmc)": {"search": "PET-MAD relaxed 203 starts, of which 179 kept this phase, and r²SCAN+rVV10 refined 18.", "r²SCAN+rVV10": {"a_b_c_A": [5.209, 5.096, 5.118], "volume_per_cation_site_A3": 33.97, "by_element": {"La": {"coordination": 7.7, "bond_A": 2.399, "bader_charge_e": 2.14}, "Hf": {"coordination": 6.3, "bond_A": 2.125, "bader_charge_e": 2.73}, "Zr": {"coordination": 6.8, "bond_A": 2.155, "bader_charge_e": 2.68}, "O": {"coordination": 3.3, "bond_A": 2.151, "bader_charge_e": -1.36}, "H": {"coordination": 2.8, "bond_A": 2.119, "bader_charge_e": -0.6}}, "rms_shift_from_the_pure_phase_A": 0.2, "share_of_Hf_and_Zr_with_eight_bonds_of_those_that_vacancies_allow": 0.8}, "r²SCAN": {"a_b_c_A": [5.238, 5.114, 5.129]}, "PBEsol": {"a_b_c_A": [5.19, 5.086, 5.109]}, "LDA": {"a_b_c_A": [5.123, 5.043, 5.071]}, "gap_eV": {"r²SCAN+rVV10": 4.47, "r²SCAN": 4.47, "PBEsol": 3.89, "LDA": 3.81, "HSE06": 5.5}, "last_filled_and_first_empty_levels'_shifts_from_the_polar_phase_eV": {"HSE06": [0.21, 0.17]}, "lowest_sites_found": [{"what": "H", "bonded_sites": ["Hf", "La", "Zr", "Zr"], "nearest_dopant_A": 2.1}, {"what": "H", "bonded_sites": ["Hf", "Zr", "Zr", "Zr"], "nearest_dopant_A": 4.1}]}, "non-polar orthorhombic (Pbcn)": {"search": "PET-MAD relaxed 171 starts, of which 170 kept this phase, and r²SCAN+rVV10 refined 18.", "r²SCAN+rVV10": {"a_b_c_A": [5.624, 5.031, 5.192], "volume_per_cation_site_A3": 36.73, "by_element": {"La": {"coordination": 6.7, "bond_A": 2.38, "bader_charge_e": 2.15}, "Hf": {"coordination": 5.8, "bond_A": 2.084, "bader_charge_e": 2.73}, "Zr": {"coordination": 5.7, "bond_A": 2.09, "bader_charge_e": 2.69}, "O": {"coordination": 2.8, "bond_A": 2.093, "bader_charge_e": -1.36}, "H": {"coordination": 2.8, "bond_A": 2.125, "bader_charge_e": -0.63}}}, "r²SCAN": {"a_b_c_A": [5.719, 5.002, 5.238]}, "gap_eV": {"r²SCAN+rVV10": 4.77, "r²SCAN": 4.76, "HSE06": 5.86}, "last_filled_and_first_empty_levels'_shifts_from_the_polar_phase_eV": {"HSE06": [-0.19, 0.12]}, "lowest_sites_found": [{"what": "H", "bonded_sites": ["Hf", "La", "Zr"], "nearest_dopant_A": 2.0}, {"what": "H", "bonded_sites": ["Hf", "La", "Zr"], "nearest_dopant_A": 2.0}]}}, "r²SCAN+rVV10_structure_of_the_polar_phase": {"cell_A": [[10.551, 0.0, 0.0], [0.0, 10.139, 0.0], [0.0, 0.0, 10.199]], "fractional_positions": {"La": "0.0056 0.9957 0.0053; 0.2466 0.4987 0.2523", "Hf": "0.0151 0.0113 0.5000; 0.9819 0.2428 0.7516; 0.0154 0.5099 0.5032; 0.9864 0.7391 0.2547; 0.2646 0.2408 0.5051; 0.2670 0.7458 0.5028; 0.4902 0.2376 0.2483; 0.4844 0.2423 0.7512; 0.5149 0.5090 0.9968; 0.5142 0.5126 0.4978; 0.4863 0.7478 0.2504; 0.7337 0.0114 0.7473; 0.7635 0.2465 0.9997; 0.7659 0.2440 0.5007; 0.7608 0.7346 0.9990", "Zr": "0.9823 0.2451 0.2534; 0.0139 0.5105 0.0000; 0.9844 0.7352 0.7417; 0.2371 0.0102 0.2569; 0.2327 0.0088 0.7464; 0.2646 0.2337 0.9918; 0.2335 0.5079 0.7512; 0.2683 0.7412 0.9998; 0.5181 0.0078 0.9981; 0.5167 0.0122 0.4995; 0.4845 0.7426 0.7488; 0.7383 0.0111 0.2474; 0.7331 0.5107 0.2517; 0.7316 0.5077 0.7469; 0.7645 0.7456 0.5004", "O": "0.1426 0.1500 0.1326; 0.1161 0.1501 0.3796; 0.1299 0.1464 0.6247; 0.1223 0.1543 0.8690; 0.0546 0.4091 0.1770; 0.1747 0.4069 0.4556; 0.0602 0.4160 0.6915; 0.1888 0.4155 0.9444; 0.1240 0.6618 0.1204; 0.1142 0.6502 0.3833; 0.1339 0.6463 0.6256; 0.1133 0.6438 0.8729; 0.0717 0.9129 0.2151; 0.1882 0.9196 0.4484; 0.0604 0.9129 0.6874; 0.1933 0.9038 0.9210; 0.3891 0.1085 0.1230; 0.3688 0.1160 0.3746; 0.3848 0.1100 0.6237; 0.3687 0.1026 0.8714; 0.4193 0.3552 0.4118; 0.3148 0.3377 0.6845; 0.4329 0.3405 0.9290; 0.3963 0.6189 0.1188; 0.3769 0.6233 0.3832; 0.3816 0.6052 0.6261; 0.3665 0.6055 0.8742; 0.3207 0.8455 0.1788; 0.4314 0.8529 0.4245; 0.3190 0.8410 0.6786; 0.4411 0.8400 0.9280; 0.6339 0.1468 0.1246; 0.6176 0.1485 0.3747; 0.6341 0.1481 0.6255; 0.6139 0.1436 0.8748; 0.5546 0.4120 0.1773; 0.6766 0.4099 0.4300; 0.5624 0.4096 0.6764; 0.6803 0.4111 0.9273; 0.6366 0.6450 0.1254; 0.6168 0.6487 0.3754; 0.6315 0.6442 0.6244; 0.6151 0.6442 0.8752; 0.5747 0.9099 0.1773; 0.6842 0.9124 0.4265; 0.5680 0.9116 0.6776; 0.6956 0.9103 0.9278; 0.8748 0.1219 0.1328; 0.8661 0.1074 0.3792; 0.8828 0.1070 0.6245; 0.8562 0.1181 0.8685; 0.8082 0.3473 0.1780; 0.9269 0.3463 0.4297; 0.8150 0.3419 0.6768; 0.9309 0.3426 0.9295; 0.8809 0.6102 0.1236; 0.8655 0.6095 0.3740; 0.8806 0.6051 0.6224; 0.8626 0.6085 0.8725; 0.8321 0.8525 0.1597; 0.9315 0.8422 0.4345; 0.8159 0.8408 0.6831", "H": "0.3292 0.3166 0.1633; 0.9253 0.8141 0.9139"}}, "notes_on_the_results": {"doubts": ["In PBEsol, the Pbcn phase relaxed to a structure nearer to the polar phase. It ended 0.12 Å rms from the pure polar phase, with 0 atoms over 0.7 Å from its sites, and 6% of the way to another variant of it.", "In LDA, the Pbcn phase relaxed to a structure nearer to the tetragonal phase. It ended 0.21 Å rms from the pure tetragonal phase, with 0 atoms over 0.7 Å from its sites, and 11% of the way to the antipolar phase."]}, "run_times": ["one phase's search with PET-MAD, and its r²SCAN+rVV10 relaxations in our DFT code, 20 runs (96 atoms): 797 to 4,039 s each on 8 vCPUs (AMD EPYC, AMD EPYC 9755, Intel Xeon).", "tighter r²SCAN+rVV10 relaxations of the phases in our DFT code, 15 runs (96 atoms): 58 to 117 s each on 8 vCPUs (AMD EPYC 9755).", "r²SCAN+rVV10 single points in our DFT code, with a search for lower electronic states and Bader charges (96 atoms): 1,785 s on 8 vCPUs (AMD EPYC 9755).", "the phases, bands and saddle relaxed again in r²SCAN, in our DFT code, with steps from PET-MAD (96 atoms): 2,123 s on 8 vCPUs (AMD EPYC 9755).", "tighter r²SCAN relaxations of the phases in our DFT code (96 atoms): 299 s on 8 vCPUs (AMD EPYC 9755).", "r²SCAN single points in our DFT code, with a search for lower electronic states (96 atoms): 1,367 s on 8 vCPUs (AMD EPYC 9755).", "the phases, bands and saddle relaxed again in PBEsol, in our DFT code, with steps from PET-MAD (96 atoms): 3,683 s on 8 vCPUs (AMD EPYC 9755).", "tighter PBEsol relaxations of the phases in our DFT code (96 atoms): 250 s on 8 vCPUs (AMD EPYC 9755).", "PBEsol single points in our DFT code, with a search for lower electronic states (96 atoms): 196 s on 8 vCPUs (AMD EPYC 9755).", "the phases, bands and saddle relaxed again in LDA, in our DFT code, with steps from PET-MAD (96 atoms): 4,999 s on 8 vCPUs (AMD EPYC 9755).", "tighter LDA relaxations of the phases in our DFT code (96 atoms): 173 s on 8 vCPUs (AMD EPYC 9755).", "LDA single points in our DFT code, with a search for lower electronic states (96 atoms): 200 s on 8 vCPUs (AMD EPYC 9755).", "HSE06 single points in our DFT code, with a search for lower electronic states, 2 runs (96 atoms): 81 to 87 s each on one H100.", "r²SCAN+rVV10 single points in our DFT code, with a search for lower electronic states, 3 runs (96 atoms): 191 to 371 s each on 8 vCPUs (AMD EPYC 9755)."]}